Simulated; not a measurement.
{"formula": "GaAlCrF6", "space_group": "C2", "property": "lattice thermal conductivity", "of": {"temperature_K": 300}, "method": {"name": "the phonons' Boltzmann equation by relaxation times, with three-phonon and isotope scattering but none by spins, and wave-like tunnelling between branches, on forces from r²SCAN+U", "program": "The DFT code and phono3py 4.13, with our own scripts for the force constants", "known_error": "In our tests near 300 K, some in PBEsol, crystals that were too anharmonic for this method or had imaginary modes came out at 0.3 to 4 times the measured value."}, "notes": ["The crystal is taken as perfectly ordered, and any mixing of its elements on one kind of site, as in a solid solution, would usually lower the conductivity, and greatly if their masses differ widely.", "The forces are those of the ferromagnetic state that was calculated, at 0 K. Heat that the spins carry is left out, and so is their scattering of phonons. That scattering would lower the lattice's part, above all where the spins are disordered. In our test at 300 K, MnF₂, MnO and MnTe, and NiO and Fe₂O₃ with a U, came out at 0.7 to 1.4 times their measured conductivities, but Cr₂O₃ at 3.4 times.", "An element's sites are numbered in the order in which the structure lists them.", "Wavevectors q are in the reciprocal axes of the conventional cell. After ≡ comes the shortest equivalent one.", "The remaining notes are on the crystal's structure and ground state.", "In our tests on five chlorides and bromides, the gap in r²SCAN with a U was up to 1.5 eV too narrow. We have tested no fluoride, whose gap may be several eV too narrow.", "r²SCAN+U can choose the wrong magnetic order, or give one to a crystal that really has none."], "caution": "Some of these results are doubtful; see the notes after them.", "values": {"conductivity_W_per_m_K": null}, "structure": {"cell": {"a": 5.582, "b": 8.828, "c": 5.471, "beta": 90.83}, "sites": [["Ga", "2a", 0, 0, 0], ["Al", "2b", 0, 0.3118, 0.5], ["Cr", "2b", 0, 0.6501, 0.5], ["F", "4c", 0.1147, 0.4693, 0.6887], ["F", "4c", 0.1252, 0.176, 0.7085], ["F", "4c", 0.215, 0.8043, 0.6592]], "relaxed_in": "r²SCAN+U (U = 1 eV on Cr)", "starting_structure": "a calculated one from the Alexandria database"}, "ground_state": {"method": "r²SCAN+U", "program": "dft", "energy_above_hull_meV_per_atom": 162, "magnetic_order": "ferromagnetic", "kind_of_order_is_decided_in_this_method": false}, "notes_on_the_results": {"notes": ["The conductivity isn't settled, since the fitted force constants give imaginary phonons, among them one of 11i cm⁻¹ at the zone-boundary point q = (1, 0, 0) ≡ (0, 1, 0) (in the Brillouin zone of C2), with 78% of its kinetic energy on F (48% on F2 and 21% on F3) and 11% on Al, so the crystal may be unstable at 0 K in this method, though the error from the fit or the k-points can be as large in a soft mode.", "With the imaginary modes simply left out, phono3py gives 1.0 W/(m K) at 300 K, as a mean over directions, with principal values from 0.63 to 1.2. That is by relaxation times and tunnelling, and without four-phonon scattering. It may be far off, and counts as no value. In our test in DFT, five real crystals with modes of up to 110i cm⁻¹ came out at 0.3 to 1.9 times their measured conductivities.", "Its harmonic spectrum, by frozen waves, leaves it unsettled whether any mode is imaginary. The lowest came out at 14i cm⁻¹ at the zone-boundary point q = (1, 0, 0) ≡ (0, 1, 0).", "The remaining notes are on the crystal's structure and ground state.", "The magnetic order is undecided, since the lowest states are too close to rank with confidence.", "The gap depends on the order: in r²SCAN+U and on the same k-points, another state, with opposed spins and no net moment, has a gap that is 0.07 eV wider."]}, "run_times": {"this_property": ["Drawing of randomly displaced supercells: 1 s on 4 vCPUs (AMD EPYC).", "r²SCAN+U single point, 108 runs (spin-polarised): from 9 s (45 atoms, 6 k-points) to 48 s (45 atoms, 16 k-points) on 16 vCPUs, summing to 40 min.", "r²SCAN+U single point, 54 runs (spin-polarised): from 20 s (27 atoms, 2×2×2 k-mesh) to 68 s (27 atoms, 12 k-points) on 4 vCPUs (Intel Xeon), summing to 35 min.", "PBEsol+U single point, 4 runs (9 atoms, spin-polarised): from 9 s (45 k-points, light settings) to 14 s (72 k-points) on 4 vCPUs (Intel Xeon), summing to 48 s.", "PBEsol+U search for the lowest filling of the orbitals, 2 runs (9 atoms, 3×3×3 k-mesh, spin-polarised, light settings): 7 to 8 s each on 4 vCPUs (Intel Xeon).", "PBEsol+U relaxation (9 atoms, 72 k-points, spin-polarised, 8 steps): 33 s on 4 vCPUs (Intel Xeon).", "PBEsol+U relaxation (9 atoms, 300 k-points, spin-polarised, 2 steps): 16 s on 16 vCPUs (Intel Xeon).", "PBEsol+U single point with band energies (9 atoms, 300 k-points, bands at 135 k-points, spin-polarised): 18 s on 16 vCPUs (Intel Xeon).", "PBEsol+U single point with band energies (9 atoms, 300 k-points, bands at 22 k-points, spin-polarised): 53 s on 4 vCPUs (Intel Xeon).", "PBEsol+U DFPT permittivity and Born charges with their ground state (9 atoms, 5×5×5 k-mesh, further k-points of its own for the field's response, spin-polarised): 29 s on 16 vCPUs (Intel Xeon).", "phono3py, harmonic phonons, after a fit of force constants to given forces (9 atoms, 1,134 q-points): 1.9 min on 16 vCPUs (AMD EPYC).", "phono3py, phonon Boltzmann transport by relaxation times with three-phonon scattering, after a fit of force constants to given forces (9 atoms, 1,134 q-points): 5.0 min on 16 vCPUs (AMD EPYC).", "Together these used 15 vCPU-hours."]}}